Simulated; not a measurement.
{"formula": "K3LiU2Se6", "space_group": "C2/m", "property": "orbital make-up of the electronic states", "method": {"name": "r²SCAN+rVV10, with Löwdin's projections of the states", "program": "our DFT code", "known_error": "In our tests on 61 crystals, our DFT code and VASP agreed within 0.05 eV on a centre and 1 point on a share nine times in ten, but another choice of orbitals often changes a share by 10 to 60% of itself, and typically moves a centre by 0.1 eV, or by 0.3 for an early metal's d and 0.7 for a metal's p."}, "notes": ["Our DFT code projects the states on free atoms' orbitals, made orthogonal by Löwdin's method, and our own script averages over energy, so counts and shares are approximate.", "A shell's centre is the mean energy of the middle 80% of its filled states, over all its element's atoms, and its marks are the means around their 10% and 90% points. Its count includes its share of the bonds, so a formally empty shell has one too.", "Energies are from the Fermi level, and states are counted down to −12 eV, or −17 for K 3p, U 6d and Se 4p. A shell may have gaps between its marks, so its centre is a mean and needn't be a level. Weight in a distant band can pull a mark far out, and the centre too.", "In reality the 5f states of U are much changed by spin–orbit coupling and by correlation, which are left out, so their figures are only a rough guide.", "Densities of states are of both spins, and are converged to about 5%, except beside narrow peaks and in dips. Those at the Fermi level are averaged over about 0.1 eV, so beside a steep edge they take in its tail.", "The empty d shell of K isn't projected on, though those of Ca, Sr and Ba are. So the other atoms' figures take in part of that weight, and can read up to about a fifth higher than they would beside one of those three.", "The rest of the states lies in shells that aren't named, such as most elements' outer s, or in no orbital, as between the atoms. Most metals' empty p shells aren't projected on, so their neighbours' counts and shares take in part of that weight.", "The d shell of U is wide enough to take in part of the neighbours' states, so its weight in the filled states and at the Fermi level can be too high.", "These states are calculated without spin–orbit coupling, which would split Se 4p.", "The remaining notes are on the crystal's structure and ground state.", "A partly filled 5f shell has several states in r²SCAN, and a calculation can end in one that is up to 0.1 eV per atom above the lowest, with another gap and another ranking of the magnetic orders.", "The ground state's moments on uranium are the spins alone, without the orbital moments that spin–orbit coupling brings. The real moments on uranium, and their order, may be quite different, or they may vanish.", "r²SCAN puts the filled 5f levels of uranium too high and the empty ones too low, which can close a gap, and then makes its magnetic order unreliable.", "The ground state's two gaps alone don't show whether spin–orbit coupling has inverted the bands.", "r²SCAN+rVV10 can give a metal moments that are too large, or that the real one lacks, and can choose the wrong order."], "caution": "The crystal's structure or ground state is in some doubt; see the notes after the results.", "values": {"filled_shells": {"K 3p": {"electrons_per_atom": 6.0, "centre_eV": -14.36, "lower_mark_eV": -14.5, "upper_mark_eV": -14.1}, "U 6d": {"electrons_per_atom": 2.4, "centre_eV": null, "lower_mark_eV": null, "upper_mark_eV": -2.3}, "U 5f": {"electrons_per_atom": 2.9, "centre_eV": -1.06, "lower_mark_eV": -2.4, "upper_mark_eV": -0.3}, "Se 4p": {"electrons_per_atom": 4.7, "centre_eV": -2.68, "lower_mark_eV": -3.8, "upper_mark_eV": -1.8}}, "states_at_the_fermi_level_per_eV_per_atom": 0.2, "mean_states_per_eV_per_atom_in_ranges_from_the_fermi_level": {"−1.5 to 0 eV": 0.22, "−0.3 to 0 eV": 0.2, "0 to 0.3 eV": 0.21, "0 to 1.5 eV": 0.68}, "shares_at_the_fermi_level_percent": {"U 5f": 81, "Se 4p": 12, "U 6d": 5, "the rest": 3}, "states_at_the_fermi_level_per_eV_per_atom_of_its_element": {"U 6d": 0.057, "U 5f": 0.95, "Se 4p": 0.046}}, "structure": {"cell": {"a": 7.267, "b": 12.589, "c": 7.89, "beta": 107.75}, "sites": [["K", "2a", 0, 0, 0], ["K", "4g", 0, 0.3397, 0], ["Li", "2d", 0, 0.5, 0.5], ["U", "4h", 0, 0.1672, 0.5], ["Se", "4i", 0.2239, 0, 0.704], ["Se", "8j", 0.242, 0.327, 0.7075]], "relaxed_in": "r²SCAN+rVV10", "starting_structure": "a calculated one from the Alexandria database"}, "ground_state": {"method": "r²SCAN+rVV10", "program": "our DFT code", "energy_above_hull_meV_per_atom": 2, "magnetic_order": "ferromagnetic", "kind_of_order_is_decided_in_this_method": false}, "notes_on_the_results": {"notes": ["Part of U 6d lies far down, among the s bands, which pull its lower mark down to −12.8 eV, and can pull its centre too, which comes out at −4.43 eV, so neither is given as a value.", "Within 1.5 eV of the Fermi level the density of states, per eV and atom and averaged over about 0.1 eV, is highest (2.52) at +1.45 eV. Unaveraged, it is under 0.002, as in a gap or a very light band, from about −1.58 to −0.87 eV.", "The remaining notes are on the crystal's structure and ground state.", "The magnetic order is undecided, since the states that were compared may fill their orbitals differently.", "The gap depends on the magnetic order: on the k-points of the final runs in r²SCAN+rVV10, an order with opposed spins at +15.7 meV per U has a gap of about 0.4 eV, where the given order has none.", "The ground state's bands, in r²SCAN+rVV10, touch or overlap only slightly, and that functional can close a real gap."]}, "run_times": {"this_property": ["Our DFT code, r²SCAN+rVV10 single point with density of states (12 atoms, 180 k-points, 1,089-point k-mesh for the density of states, spin-polarised): 3.8 min on 16 vCPUs (Intel Xeon)."]}}